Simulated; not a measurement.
{"molecule": "SiMe(OSiH3)", "what": "The cross section and rate for the ionisation of methyl(siloxo)silicon by electrons, with its polarisability, in the gas", "formula": "CH6OSi2", "ligands": {"Me": "methyl", "OSiH3": "siloxo"}, "about": "Each species is calculated as one molecule in vacuum, in its lowest form found. Molecules are chosen to fill series, and some have never been made.", "series": ["The ions of MMe(OSiH3), in the gas", "The ions of Si(OSiH3)X, in the gas", "The ions of SiMeX, in the gas", "The ions of SiMeₙ(OSiH3), in the gas"], "method": {"structure": "The lowest form found of the neutral, a singlet, from starts that the learned potential OrbMol-v2 proposed. It was relaxed in ωB97X-D3(BJ), in PySCF.", "cross_section": "The binary-encounter-Bethe (BEB) model of Kim and Rudd (Phys. Rev. A 50, 3954), a formula with no fitted constant, on the binding and kinetic energies of Hartree–Fock orbitals from PySCF 2.15.1. Those are in def2-TZVP. The level with the largest share (96%) of the orbital that ωB97X-D3(BJ)'s ion lacks is moved to ωB97M-V's vertical ionisation energy, as is any that lies above that, and the others keep Hartree–Fock's energies, which are often too deep. The rates depend strongly on those levels, so they're rougher than the peak. It's the total over all the ions that a collision gives, but leaves out excitation followed by autoionisation. Orbitals of like energies are listed together. Atoms beyond Ne have that basis uncontracted, and SBKJC core potentials, after Huo and Kim (Chem. Phys. Lett. 319, 576). Ionisation from those cores is left out.", "on_G₀W₀'s_levels": "The same sum, on ωB97X-D3(BJ)'s orbitals in that basis, with their binding energies from PySCF's G₀W₀ (density-fitted, by analytic continuation), and with no level moved. Each estimates a band of the photoelectron spectrum, without spin–orbit coupling, though beyond about 20 eV a real band often breaks up into satellites. Levels that DFT puts deeper than 40 eV only keep DFT's energies, and are marked so. A level's make-up is Löwdin's, in the free atoms' orbitals.", "dipole_and_polarisability": "ωB97M-V without its VV10 term, in PySCF, with all electrons in x2c-TZVPPall and diffuse functions. The polarisability is the electronic part alone, from the dipole in small static fields."}, "checks_against_measurements": ["On 13 measured peak cross sections of main-group molecules (etchants, CO2 and halides of Si, Ga, Ge and Sn), BEB on Hartree–Fock's levels is off by a mean of 1.54 Å² (20.6%), and it misses the limits that were set beforehand (20% in values, 50% in their differences, and 85% of those with the right sign). Its mean signed error is -9.8%, and its largest is 3.71 Å². Its differences between related molecules are 38% off, and 10 of the 11 that are clearly not zero have the right sign. On those 13, BEB on G₀W₀'s levels is off by 22.7%, and misses the limits too. On 7 more (alcohols, oxides of nitrogen and C2H2), which are too few to judge, the two are off by 12.5% and 20.6%, or 16.1% and 19.5% with a rough value for SiMe4.", "The rates, and the cross sections away from the peak, aren't checked.", "On 240 measured photoelectron bands up to 20 eV, of 50 small closed-shell molecules with no metal (matched in order), G₀W₀ is off by a mean of 0.24 eV (1.6%) and at most 1.0 eV, which passes the limit of 3% that was set beforehand. On 58 measured first bands of closed shells, many with heavy atoms, G₀W₀ is off by a mean of 0.15 eV (1.3%) and at most 0.5 eV, which passes the limit of 3% that was set beforehand. Radicals' aren't checked.", "On 16 measured polarisabilities (of hydrides, halides, three metallocenes and OsO4), ωB97M-V is off by a mean of 0.31 Å³ (3.6%), which passes the limit of 6% that was set beforehand, as do its trends. It had no case like this one, so this counts as unchecked."], "vertical_ionisation_energy_eV": {"ωB97M-V": 8.44, "PBE0-D3(BJ)": 8.28, "r²SCAN-D4": 8.18, "B2GP-PLYP-D3(BJ)": 8.34, "CCSD(T)": 8.52}, "Hartree–Fock_orbitals_[binding_eV,kinetic_eV,electrons]": [[8.6, 20.5, 2, "moved to the ionisation energy"], [12.6, 26.0, 2], [12.8, 22.3, 2], [13.9, 30.5, 2], [14.9, 28.4, 4], [15.6, 38.0, 2], [16.0, 38.8, 2], [17.7, 27.2, 2], [20.9, 31.2, 2], [25.7, 31.7, 2], [36.4, 70.9, 2], [304.8, 435.9, 2], [559.5, 794.4, 2]], "BEB_cross_section_Å²": {"10 eV": 0.406, "12 eV": 0.904, "15 eV": 1.96, "20 eV": 4.61, "30 eV": 8.34, "50 eV": 11.1, "70 eV": 11.5, "100 eV": 11.0, "200 eV": 8.54, "500 eV": 4.92, "1000 eV": 2.95}, "its_peak": {"eV": 68, "Å²": 11.5}, "BEB_rate_coefficient_for_Maxwellian_electrons_m³_per_s": {"kT = 2 eV": {"value": 4.9e-16, "with_the_methods'_highest_and_lowest_ionisation_energies": [4.7e-16, 5.7e-16]}, "kT = 3 eV": {"value": 3.1e-15, "with_the_methods'_highest_and_lowest_ionisation_energies": [3.1e-15, 3.5e-15]}, "kT = 5 eV": {"value": 1.8e-14, "with_the_methods'_highest_and_lowest_ionisation_energies": [1.7e-14, 1.9e-14]}, "kT = 10 eV": {"value": 8.5e-14, "with_the_methods'_highest_and_lowest_ionisation_energies": [8.5e-14, 8.8e-14]}}, "on_G₀W₀'s_levels": {"G₀W₀_levels_[binding_eV,kinetic_eV,electrons,make-up]": [[8.6, 23.6, 2, "39% Si 3p, 29% Si 3s"], [12.0, 30.3, 2, "47% H 1s, 30% O 2p"], [12.2, 26.3, 2, "51% H 1s, 22% Si 3p"], [13.0, 33.6, 2, "39% C 2p, 20% O 2p"], [14.0, 30.6, 4, "34% C 2p, 27% H 1s"], [14.6, 33.0, 4, "35% O 2p, 26% C 2p"], [16.4, 26.8, 2, "27% Si 3s, 27% H 1s"], [19.1, 28.4, 2, "41% O 2p, 32% Si 3s"], [22.6, 32.2, 2, "50% C 2s, 35% H 1s"], [30.7, 71.0, 2, "75% O 2s"], [278.9, 435.4, 2, "99% C 1s", "DFT's"], [523.1, 793.8, 2, "100% O 1s", "DFT's"]], "BEB_cross_section_Å²": {"10 eV": 0.317, "12 eV": 0.765, "15 eV": 2.14, "20 eV": 5.12, "30 eV": 9.15, "50 eV": 12.1, "70 eV": 12.5, "100 eV": 11.9, "200 eV": 9.21, "500 eV": 5.29, "1000 eV": 3.17}, "its_peak": {"eV": 68, "Å²": 12.5}, "BEB_rate_coefficient_for_Maxwellian_electrons_m³_per_s": {"kT = 2 eV": 4.6e-16, "kT = 3 eV": 3.2e-15, "kT = 5 eV": 1.9e-14, "kT = 10 eV": 9.3e-14}, "agreement": "Its first level, at 8.62 eV, is 2% above ωB97M-V's vertical ionisation energy. Its peak is 9% above that on Hartree–Fock's levels, and its rate at kT = 3 eV is 1% above theirs."}, "in_ωB97M-V": {"dipole_moment_D": 0.52, "mean_polarisability_Å³": 11.3}, "atoms_in_ωB97X-D3(BJ)_Å": "Si 0.000 0.000 0.000; C 0.126 1.779 -0.622; H -0.371 1.925 -1.585; H 1.180 2.063 -0.719; H -0.321 2.459 0.114; Si 1.242 -0.833 2.654; O 0.835 0.184 1.420; H 2.718 -0.877 2.768; H 0.721 -2.197 2.391; H 0.661 -0.313 3.913", "run_times": ["ωB97X-D3(BJ) relaxations of a neutral species, with its vibrations, and its single points in four functionals and with spin–orbit coupling, and its ions at that structure, its Hartree–Fock orbitals and its dipole in small fields, in PySCF (10 atoms): 409 s on 4 vCPUs (AMD EPYC).", "ωB97X-D3(BJ) single points of a neutral and its cation, with the neutral's Hartree–Fock orbitals and G0W0 levels, in PySCF (10 atoms): 60 s on 4 vCPUs (AMD EPYC)."]}